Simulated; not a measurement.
{"material": "amorphous Si₃₅Al₂₆Mg₂₃B₁₆ oxynitride with 47% N", "nominal_atomic_percent": {"Al": 11.49, "B": 7.07, "Mg": 10.16, "N": 26.23, "O": 29.58, "Si": 15.47}, "how_its_cells_were_made": "The learned potential PET-MAD-S 1.6 cooled 6 melts of about 100 atoms (starting temperature 3800 to 4200 K) at 100 to 120 K/ps, with its pressure corrected to DFT's, to 45% of their starting temperature, and then to 300 K in a few ps. VASP, in r²SCAN+rVV10 without spin, then relaxed each glass's atoms and volume at 0 K. Springs kept the hot anions from pairing. So fast a quench leaves more disorder than a real glass has, and the composition may really crystallise or unmix.", "cell": "Number 3 of 6. One cell's values scatter about the glass's.", "atoms_in_the_cell": {"Al": 11, "B": 7, "Mg": 10, "N": 26, "O": 30, "Si": 16}, "structure": {"method": "A learned potential's quench, last relaxed in r²SCAN+rVV10 by our DFT code.", "cubic_cell_side_angstrom": 10.542, "positions_angstrom": {"Al": [[2.8, 8.95, 0.32], [2.67, 7.1, 5.75], [7.31, 9.32, 5.73], [4.17, 10.09, 4.97], [2.19, 6.97, 9.19], [0.17, 1.57, 1.58], [1.11, 3.8, 2.72], [3.7, 4.32, 9.77], [4.21, 3.7, 1.98], [0.14, 5.63, 6.69], [10.23, 7.8, 9.52]], "B": [[7.05, 1.91, 9.65], [0.1, 6.57, 1.67], [7.95, 5.27, 7.57], [2.21, 2.66, 0.34], [5.06, 10.09, 9.65], [6.09, 1.76, 1.5], [6.44, 8.62, 0.48]], "Mg": [[0.29, 9.64, 2.71], [0.87, 2.12, 8.49], [4.99, 2.49, 4.43], [3.47, 0.68, 1.95], [9.01, 4.64, 2.66], [7.63, 7.76, 2.78], [6.54, 4.39, 10.25], [6.17, 1.08, 6.95], [7.22, 7.69, 8.45], [4.5, 9.01, 7.54]], "N": [[0.4, 6.47, 8.42], [2.83, 8.96, 5.49], [8.89, 5.46, 6.48], [3.23, 2.56, 9.83], [4.94, 0.36, 8.45], [4.62, 4.71, 8.27], [4.14, 6.77, 2.97], [7.92, 0.73, 9.82], [2.43, 3.4, 1.53], [1.03, 6.42, 5.29], [3.36, 7.26, 0.04], [7.94, 5.69, 9.0], [4.96, 2.08, 2.23], [9.02, 6.59, 3.92], [7.0, 0.7, 1.91], [9.88, 6.78, 0.48], [6.81, 2.69, 8.5], [6.06, 9.08, 9.78], [4.78, 4.92, 0.68], [3.84, 10.43, 10.51], [1.44, 0.78, 2.69], [2.19, 0.61, 8.19], [5.71, 7.83, 1.47], [7.75, 9.4, 3.97], [1.28, 8.81, 9.69], [4.21, 6.1, 5.67]], "O": [[2.12, 5.13, 9.66], [7.67, 7.7, 6.27], [5.22, 2.75, 6.37], [7.78, 8.9, 0.96], [10.2, 0.43, 8.5], [10.07, 2.97, 2.42], [0.48, 7.63, 2.52], [6.75, 4.87, 6.97], [3.45, 1.1, 4.52], [6.6, 6.09, 4.35], [0.35, 5.35, 2.26], [0.98, 2.01, 0.05], [0.19, 8.87, 4.56], [3.03, 7.01, 7.62], [5.08, 9.71, 3.42], [5.54, 9.72, 6.03], [9.67, 0.11, 1.36], [4.71, 4.3, 3.63], [0.66, 9.12, 7.09], [7.99, 4.92, 1.02], [5.48, 7.34, 7.79], [8.89, 8.79, 8.92], [7.86, 10.42, 7.11], [3.09, 9.11, 2.1], [1.04, 0.63, 5.39], [10.08, 4.28, 10.0], [0.68, 3.99, 7.65], [1.62, 3.07, 4.25], [6.45, 2.43, 0.3], [6.43, 1.17, 4.62]], "Si": [[8.12, 10.54, 0.84], [1.83, 1.46, 4.2], [6.76, 0.09, 3.49], [8.66, 10.38, 8.54], [3.5, 0.99, 9.17], [4.53, 6.14, 7.34], [1.24, 9.57, 5.64], [4.48, 8.41, 2.59], [8.0, 6.39, 5.31], [4.45, 6.53, 1.1], [1.06, 9.99, 8.43], [4.94, 5.81, 4.2], [5.79, 3.66, 7.55], [0.06, 7.22, 4.17], [0.65, 4.9, 9.01], [8.95, 5.45, 10.37]]}}, "density": {"method": "The volume that VASP's r²SCAN+rVV10 gave after the learned potential's quench.", "known_error": "It was 4% from the measured density (root mean square) in 45 oxide glasses and dense films.", "g_per_cm3": 2.71}, "thermal_conductivity": {"method": "Calculated by the harmonic theory of Allen and Feldman, in r²SCAN+rVV10 without spin, by our plane-wave PAW DFT code. That relaxed the cell's atoms again at its volume, to 0.003 eV/Å, and found its force constants by perturbation theory, at 500 eV and Γ. They were interpolated to 4×4×4 wavevectors, with the long-ranged forces of the Born charges. A mode's diffusivity sums its couplings to the others by the heat flux, and we gave that sum's delta function a Gaussian's standard deviation of 1.6 meV, which is four spacings of the lower half of the modes. The modes have Bose–Einstein statistics, and the structure is frozen at every temperature. Anharmonicity, the long free paths of sound waves, any electrons' heat and a film's interfaces are left out.", "known_error": "It usually reads low, and it failed its check on films. For about 55 bulk oxide glasses at room temperature, it gave a median 0.8 of the measured value, and 0.65 to 1.1 for eight in ten. About a quarter of those were measured as diffusivities, which we multiplied by our own heat capacities. For 19 oxide and nitride films the median was 0.8 too, but that range was 0.5 to 1.6, and it predicted the changes between one laboratory's films no better than assuming none. In–Zn and In–Ga–Zn oxides read 0.45 to 0.75, and no oxide of Hf or Zr could be checked. Other temperatures are nearly unchecked, and the cold values can be much lower still, as Si₃N₄'s was at 100 K.", "cautions": ["Some of these results are doubtful; see the notes after them."], "at_300_k_w_per_m_k": 1.1, "along_x_y_and_z_at_300_k_w_per_m_k": [1.12, 1.09, 1.09], "by_temperature_w_per_m_k": {"100 K": 0.468, "150 K": 0.709, "200 K": 0.884, "250 K": 1.01, "300 K": 1.1, "400 K": 1.22, "500 K": 1.29, "600 K": 1.34}, "notes_on_the_results": {"cautions": ["In this cell, halving or doubling the Gaussian changes the value at 100 K by 10%."]}}, "dielectric_response": {"method": "Perturbation theory in r²SCAN+rVV10 by our DFT code, on a shifted 2×2×2 mesh, with the ions' part from the harmonic modes at Γ. One soft mode can dominate that part in a cell.", "known_error": "These weren't themselves checked against measurements. In 356 oxide cells both constants were a median 2% above those of a method in VASP, whose static constant erred by about 25% against measured oxides. That one was 1.6 to 1.8 times too high for five of nine films with much La or Zr, and only 0.4 to 0.6 of the four highest measured constants, those of Nb₂O₅, SrTa₂O₆, LaLuO₃ and a bismuth borate.", "electronic_dielectric_constant": 3.11, "static_dielectric_constant": 8.32, "mean_born_charges_e": {"Al": 2.63, "B": 1.92, "Mg": 2.08, "N": -2.16, "O": -1.87, "Si": 3.07}}, "run_times": ["r²SCAN+rVV10 relaxation, perturbation theory with a field and Allen–Feldman sums in our DFT code (100 atoms): 415 s on 16 vCPUs (AMD EPYC)."]}